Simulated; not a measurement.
{"formula": "Fe4CoNi7", "space_group": "P-1", "property": "orbital make-up of the electronic states", "method": {"name": "r²SCAN, with Löwdin's projections of the states", "program": "our DFT code", "known_error": "In our tests on 61 crystals, our DFT code and VASP agreed within 0.05 eV on a centre and 1 point on a share nine times in ten, but another choice of orbitals often changes a share by 10 to 60% of itself, and typically moves a centre by 0.1 eV, or by 0.3 for an early metal's d and 0.7 for a metal's p."}, "notes": ["Our DFT code projects the states on free atoms' orbitals, made orthogonal by Löwdin's method, and our own script averages over energy, so counts and shares are approximate.", "A shell's centre is the mean energy of the middle 80% of its filled states, over all its element's atoms, and its marks are the means around their 10% and 90% points. Its count includes its share of the bonds, so a formally empty shell has one too.", "Energies are from the Fermi level, and states are counted down to −12 eV. A shell may have gaps between its marks, so its centre is a mean and needn't be a level. Weight in a distant band can pull a mark far out, and the centre too.", "Densities of states are of both spins, and are converged to about 5%, except beside narrow peaks and in dips. Those at the Fermi level are averaged over about 0.1 eV, so beside a steep edge they take in its tail.", "The rest of the states lies in shells that aren't named, such as most elements' outer s, or in no orbital, as between the atoms. Most metals' empty p shells aren't projected on, so their neighbours' counts and shares take in part of that weight.", "The remaining notes are on the crystal's structure and ground state.", "r²SCAN puts the magnetic metals Cr, Fe and Co too low in energy beside many of their compounds, so one that has been made can seem unstable, most of all where that element is among its competing phases.", "r²SCAN can give a metal moments that are too large, or that the real one lacks, and can choose the wrong order."], "values": {"filled_shells": {"Fe 3d": {"electrons_per_atom": 6.7, "centre_eV": -3.3, "lower_mark_eV": -5.3, "upper_mark_eV": -1.1}, "Co 3d": {"electrons_per_atom": 7.7, "centre_eV": -2.88, "lower_mark_eV": -4.9, "upper_mark_eV": -0.9}, "Ni 3d": {"electrons_per_atom": 8.8, "centre_eV": -2.38, "lower_mark_eV": -4.3, "upper_mark_eV": -1.0}}, "states_at_the_fermi_level_per_eV_per_atom": 0.61, "mean_states_per_eV_per_atom_in_ranges_from_the_fermi_level": {"−1.5 to 0 eV": 1.31, "−0.3 to 0 eV": 0.73, "0 to 0.3 eV": 0.68, "0 to 1.5 eV": 0.84}, "shares_at_the_fermi_level_percent": {"Ni 3d": 50, "Fe 3d": 25, "Co 3d": 9, "the rest": 16}, "states_at_the_fermi_level_per_eV_per_atom_of_its_element": {"Fe 3d": 0.46, "Co 3d": 0.63, "Ni 3d": 0.52}}, "structure": {"cell": {"a": 4.363, "b": 4.969, "c": 6.536, "alpha": 100.33, "beta": 108.23, "gamma": 90.53}, "sites": [["Fe", "2i", 0.1801, 0.4236, 0.6719], ["Fe", "2i", 0.3218, 0.8397, 0.3288], ["Co", "1a", 0, 0, 0], ["Ni", "1c", 0, 0.5, 0], ["Ni", "2i", 0.1692, 0.9171, 0.6639], ["Ni", "2i", 0.3274, 0.3364, 0.3349], ["Ni", "2i", 0.4972, 0.2469, 0.9984]], "relaxed_in": "r²SCAN", "starting_structure": "a calculated one from the Alexandria database"}, "ground_state": {"method": "r²SCAN", "program": "our DFT code", "energy_above_hull_meV_per_atom": 82, "magnetic_order": "ferromagnetic"}, "notes_on_the_results": {"notes": ["Within 1.5 eV of the Fermi level the density of states, per eV and atom and averaged over about 0.1 eV, is highest (3.01) at −1.40 eV. Within 1.5 eV of the Fermi level it is lowest (0.60) at +0.05 eV."]}, "run_times": {"this_property": ["Our DFT code, r²SCAN single point with density of states (12 atoms, 378 k-points, 2,464-point k-mesh for the density of states, spin-polarised): 8.7 min on 16 vCPUs (Intel Xeon)."]}}